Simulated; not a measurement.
{"formula": "Rb2Y2Te3Se", "space_group": "P3m1", "property": "effective masses", "method": {"name": "r²SCAN+rVV10 without spin–orbit coupling or phonons, as the bare bands' conductivity masses, averaged over each edge's carriers at 300 K", "program": "The DFT code and BoltzTraP2 26.3.1", "known_error": "In our tests against HSE06 with spin–orbit coupling, r²SCAN's mean masses were 8% off for the electrons of 12 semiconductors and 13% off for the holes of nine, which were mostly too light."}, "notes": ["A carrier's mass is the harmonic mean over directions.", "The distance to the next band is the least at one k-point, among the states within 0.1 eV of the edge.", "Spin–orbit coupling on its heavy atoms can change the masses markedly.", "Spin–orbit coupling splits a degenerate valence top, and can make the holes' density-of-states mass lighter.", "Values are capped at 50 mₑ. A heavier mass is only rough, and the interpolation's noise can make it far too light.", "The remaining notes are on the crystal's structure and ground state.", "The gap in r²SCAN+rVV10 is typically 20 to 30% too narrow, by our tests.", "With spin–orbit coupling a gap in r²SCAN+rVV10 is usually too narrow, so it needn't be nearer the real one than the gap without."], "values": {"electron_mass_mₑ": 0.54, "electron_masses_by_direction_mₑ": {"in the ab plane": 0.48, "along c": 0.72}, "electron_density_of_states_mass_mₑ": 1.3, "effective_density_of_conduction_states_at_300_K_per_cm3": 3.9e+19, "conduction_bottom_at": "M", "distance_to_the_next_conduction_band_eV": 0.19, "hole_mass_mₑ": 0.61, "hole_masses_by_direction_mₑ": {"in the ab plane": 0.41, "along c": "over 50"}, "hole_density_of_states_mass_mₑ": 1.6, "effective_density_of_valence_states_at_300_K_per_cm3": 5.1e+19, "valence_top_at": "Γ", "distance_to_the_next_valence_band_eV": 0.0}, "structure": {"cell": {"a": 4.403, "c": 16.685}, "sites": [["Rb", "1a", 0, 0, 0], ["Rb", "1b", "1/3", "2/3", 0.4863], ["Y", "1c", "2/3", "1/3", 0.2286], ["Y", "1c", "2/3", "1/3", 0.7432], ["Te", "1a", 0, 0, 0.334], ["Te", "1a", 0, 0, 0.6388], ["Te", "1b", "1/3", "2/3", 0.8476], ["Se", "1b", "1/3", "2/3", 0.141]], "relaxed_in": "r²SCAN+rVV10", "starting_structure": "a calculated one from the Open Quantum Materials Database"}, "ground_state": {"method": "r²SCAN+rVV10", "program": "dft", "energy_above_hull_meV_per_atom": 14, "magnetic_order": "none"}, "notes_on_the_results": {"notes": ["Holes, whose edge lies at Γ: 0.41 mₑ in the ab plane and over 16000 along c, with a harmonic mean of 0.61. Their density-of-states mass, with all bands and valleys, is 1.61 mₑ. Two bands meet at the edge, to within 5 meV."]}, "run_times": {"this_property": ["r²SCAN+rVV10 single point with band energies, 2 runs (8 atoms, 36 k-points): 12 s (bands at 1 k-point) and 27 s (bands at 27 k-points) on 4 vCPUs (Intel Xeon).", "r²SCAN+rVV10 single point with band energies, 5 runs (8 atoms, 36 k-points): from 8 s (bands at 140 k-points) to 33 s (bands at 320 k-points) on 16 vCPUs, summing to 2.0 min.", "BoltzTraP2, band interpolation and Boltzmann transport (8 atoms, 6 bands, 635 irreducible k-points): 14 s on 4 vCPUs (AMD EPYC).", "Together these used 35 vCPU-minutes."]}}